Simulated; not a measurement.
{"formula": "Ho2MgGe2", "space_group": "P4/mbm", "property": "orbital make-up of the electronic states", "method": {"name": "r²SCAN, with Löwdin's projections of the states", "program": "our DFT code", "known_error": "In our tests on 61 crystals, our DFT code and VASP agreed within 0.05 eV on a centre and 1 point on a share nine times in ten, but another choice of orbitals often changes a share by 10 to 60% of itself, and typically moves a centre by 0.1 eV, or by 0.3 for an early metal's d and 0.7 for a metal's p."}, "notes": ["Our DFT code projects the states on free atoms' orbitals, made orthogonal by Löwdin's method, and our own script averages over energy, so counts and shares are approximate.", "A shell's centre is the mean energy of the middle 80% of its filled states, over all its element's atoms, and its marks are the means around their 10% and 90% points. Its count includes its share of the bonds, so a formally empty shell has one too.", "Energies are from the Fermi level, and states are counted down to −17 eV. A shell may have gaps between its marks, so its centre is a mean and needn't be a level. Weight in a distant band can pull a mark far out, and the centre too.", "Densities of states are of both spins, and are converged to about 5%, except beside narrow peaks and in dips. Those at the Fermi level are averaged over about 0.1 eV, so beside a steep edge they take in its tail.", "The rest of the states lies in shells that aren't named, such as most elements' outer s, or in no orbital, as between the atoms. Most metals' empty p shells aren't projected on, so their neighbours' counts and shares take in part of that weight.", "The d shell of Ho is wide enough to take in part of the neighbours' states, so its weight in the filled states and at the Fermi level can be too high.", "The remaining notes are on the crystal's structure and ground state.", "Ho is calculated as trivalent, with its 4f electrons held in the core, so their moment and levels are left out. Its PAW file is pslibrary's, regenerated with an added f projector that was set by agreement with VASP."], "values": {"filled_shells": {"Ho 5d": {"electrons_per_atom": 2.3, "centre_eV": -2.22, "lower_mark_eV": -7.1, "upper_mark_eV": -0.5}, "Ge 4s": {"electrons_per_atom": 1.4, "centre_eV": -8.87, "lower_mark_eV": -10.4, "upper_mark_eV": -5.7}, "Ge 4p": {"electrons_per_atom": 3.2, "centre_eV": -2.73, "lower_mark_eV": -5.4, "upper_mark_eV": -1.0}}, "states_at_the_fermi_level_per_eV_per_atom": 0.25, "mean_states_per_eV_per_atom_in_ranges_from_the_fermi_level": {"−1.5 to 0 eV": 0.47, "−0.3 to 0 eV": 0.24, "0 to 0.3 eV": 0.26, "0 to 1.5 eV": 0.37}, "shares_at_the_fermi_level_percent": {"Ho 5d": 69, "Ge 4p": 21, "the rest": 10}, "states_at_the_fermi_level_per_eV_per_atom_of_its_element": {"Ho 5d": 0.43, "Ge 4s": 0.003, "Ge 4p": 0.13}}, "structure": {"cell": {"a": 7.206, "c": 4.207}, "sites": [["Ho", "4g", 0.1776, 0.6776, 0], ["Mg", "2b", 0, 0, 0.5], ["Ge", "4h", 0.3767, 0.8767, 0.5]], "relaxed_in": "r²SCAN", "starting_structure": "a calculated one from the Materials Project"}, "ground_state": {"method": "r²SCAN", "program": "our DFT code", "energy_above_hull_meV_per_atom": 0, "magnetic_order_without_4f_moments": "none"}, "notes_on_the_results": {"notes": ["Within 1.5 eV of the Fermi level the density of states, per eV and atom and averaged over about 0.1 eV, is highest (0.80) at the upper end of that range. Within 1.5 eV of the Fermi level it is lowest (0.21) at +0.45 eV."]}, "run_times": {"this_property": ["Our DFT code, r²SCAN single point with density of states (10 atoms, 225 k-points, 1,296-point k-mesh for the density of states): 16 s on 16 vCPUs (AMD EPYC)."]}}